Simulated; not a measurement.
{"formula": "Sc2CoGaC", "space_group": "P4/mmm", "property": "plasma frequency and Fermi velocity", "method": {"name": "r²SCAN", "program": "The DFT code and BoltzTraP2 26.3.1", "known_error": "In our tests on 28 metals, its plasma frequencies missed the measured ones by 13% in the median and were mostly too high, most of all in the magnets Fe and FeSn, at 1.7 and 2.6 times the measured."}, "notes": ["BoltzTraP2 interpolated the bands from 1573 irreducible k-points. The sums over the Fermi surface are at 300 K, without spin–orbit coupling, averaged over magnetic domains. The plasma frequency is Drude's, unscreened. All electrons are taken to have one mean free path λ, which isn't calculated. Correlations that make electrons heavier are left out.", "These are the figures of the magnetic order that is given, and can change much with that order.", "The remaining notes are on the crystal's structure and ground state.", "r²SCAN puts the magnetic metals Cr, Fe and Co too low in energy beside many of their compounds, so one that has been made can seem unstable, most of all where that element is among its competing phases.", "r²SCAN can give a metal moments that are too large, or that the real one lacks, and can choose the wrong order."], "values": {"plasma_frequency_eV": 3.16, "rms_fermi_velocity_1e5_m_per_s": 3.45, "resistivity_times_mean_free_path_1e-16_ohm_m2": 18.0, "lowest_plasma_frequency_eV": 2.81, "highest_plasma_frequency_eV": 3.75, "resistivity_times_mean_free_path_along_best_axis_1e-16_ohm_m2": 12.4, "resistivity_times_mean_free_path_along_worst_axis_1e-16_ohm_m2": 23.4}, "structure": {"cell": {"a": 4.509, "c": 3.738}, "sites": [["Sc", "2e", 0, 0.5, 0.5], ["Co", "1a", 0, 0, 0], ["Ga", "1c", 0.5, 0.5, 0], ["C", "1b", 0, 0, 0.5]], "relaxed_in": "r²SCAN", "starting_structure": "a calculated one from the Alexandria database"}, "ground_state": {"method": "r²SCAN", "program": "dft", "energy_above_hull_meV_per_atom": 55, "magnetic_order": "antiferromagnetic"}, "notes_on_the_results": {"notes": ["The plasma frequency is 2.81 eV in the ab plane and 3.75 along c, with a root mean square of 3.16. On their own k-mesh, these sums have 0.49 states per eV and atom at the Fermi level.", "The resistivity times λ is 23.4 × 10⁻¹⁶ Ω m² in the ab plane and 12.4 along c, with a harmonic mean of 18.0."]}, "run_times": {"this_property": ["r²SCAN single point with band energies, 8 runs (10 atoms, 576 k-points, spin-polarised): from 20 s (bands at 100 k-points) to 39 s (bands at 787 k-points) on 16 vCPUs (AMD EPYC), summing to 3.9 min.", "BoltzTraP2, band interpolation and Boltzmann transport, 4 runs (10 atoms, 14 bands): from 4 s (100 irreducible k-points) to 14 s (1,573 irreducible k-points) on 4 vCPUs (Intel Xeon), summing to 27 s.", "Together these used 65 vCPU-minutes."]}}